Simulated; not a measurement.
{"case": "C in place of N at the interface of AlN on GaN(0001)", "method": "The results below are calculated by density functional theory, and not measured. Each follows the name of its functional. The learned potential PET-MAD relaxed 72 starting structures. From its lowest and displacements of the best, r²SCAN in our DFT code (PAW, 500 eV, Gaussian smearing of 0.1 eV) relaxed 18 to 0.02 eV/Å on a shifted 4×4 k-mesh, and gave the listed sites' values on 10×10. The cell keeps the clean superlattice's size. HSE06, also in our DFT code, ran on the whole cell at r²SCAN's structures. Its value is its difference from r²SCAN on 4×4, added to r²SCAN's. Taking that on 3×3 instead moves the energies and shifts that are given by up to 0.02 eV. For 1 of HSE06's sites our DFT code warned that a state with a gap or unpaired electrons might lie lower, which wasn't pursued. Band edges are the bulk crystal's in the same functional, placed in the cell by the potential at its atoms. A site has spin only where a moment is given, but HSE06 also allows it on the others that have no wide gap. Nothing has spin–orbit coupling.", "check_against_measurements": "Eight partition energies, of B, P and As between Si or Ge and SiGe and of Be and Zn at junctions on GaAs and InP, were compared with values worked out from measured concentrations, after scaling to the measured alloy where that differed. r²SCAN had the preferred side right in all eight and missed them by 0.05 eV (root mean square), and HSE06 by 0.07 eV, against 0.12 eV for guessing no preference. Arsenic was tested only against Ge, and the values on Si are means over two ordered alloys, of which that with 25% Ge gave P no preference. No measurement tested the segregation energies to the interface itself, the shifts, the offsets, any interstitial, any other dopant or host, or any other sort of junction.", "numerical_checks": "In 13 cases at such junctions, r²SCAN single points in VASP came within 0.02 eV of our DFT code's for one segregation energy each and any shift, and a finer k-mesh moved those by up to 0.02 eV. A longer search found no lower site for that energy. In eight more, with Li, Na, Cu, Br, Tl, Pb, Sc and Cd, r²SCAN in VASP came within 0.03 eV.", "limits": "This is one ordered interface at 0 K, with one dopant atom in each cell. It has no steps, dislocations, vacancies, clusters or second phases, which can dominate a real sample, and nothing tests whether so much of the dopant would dissolve.", "interface": "Calculated figures here are r²SCAN's, unless another method is named. The cell is a coherent (0001) superlattice of 23 Å of GaN and 22 Å of AlN, in the wurtzite structure, at r²SCAN's lattice constant of GaN (a = 3.183 Å). The AlN is stretched by 2.4% in the plane. The two interfaces have opposite polarisation charges, and the doped one, in the cell's middle, has the AlN on the Ga-polar face. In the clean cell no carriers screen those charges, so an electron's energy changes by −0.52 eV/nm upwards through the GaN and by +0.58 through the AlN. These fields depend on the layers' thicknesses, and a dopant's carriers can screen them. The atoms and the period were relaxed in r²SCAN from the ideal lattice's sites. No intermixed or stepped interface was tried, and there are no dislocations.", "definitions": "The segregation energy is that of the cell with C on the lowest site found at the interface, less that with it on the lowest found in one side's interior, both in place of N. It is negative where the dopant prefers the interface, which reaches from about 4.4 Å under the boundary to 2.5 Å over it. The boundary is the height at which GaN, below, meets AlN. The energies in sites count from that lowest site at the interface. Every cell is neutral and has one dopant, so in an interior too the dopants form a sheet. Its carriers can pass to the other side, 1 to 2 nm away, so that reference isn't a bulk crystal's at a set Fermi level. The shift is the rise that the dopant gives to the bands of AlN against those of GaN, from the electrostatic potential at each side's deep atoms, followed along its slope to the boundary. Only one of the cell's two interfaces is doped. An offset is the edge of AlN less that of GaN. It wasn't tried in place of Ga or Al or as an interstitial, where it may lie lower.", "warnings": ["There is no value at a lower density, so how far the results are from a lone dopant's is untested.", "Some of these results are doubtful; see the notes after them."], "dopant_density_in_1e14_per_cm2": 2.85, "segregation_energy_eV": {"from the interior of GaN": {"r2SCAN": -0.03, "HSE06": 0.0}, "from the interior of AlN": {"r2SCAN": -1.19, "HSE06": -0.91}}, "band_offset_shift_eV": {"r2SCAN": null, "HSE06": null}, "lowest_site_at_the_interface": {"relaxed_in": "r2SCAN", "place": "the second atomic layer of GaN", "sort": "in place of N", "height_over_the_boundary_A": -1.6, "neighbours": "4 Ga at 1.95 to 1.96 Å", "replaces_atom": 65, "moment_muB": {"r2SCAN": 0.5}}, "partition_energy_eV": {"inside AlN less inside GaN": {"r2SCAN": 1.16, "HSE06": 0.91}}, "band_offsets_eV": {"r2SCAN": {"clean": {"valence": -0.5, "conduction": 1.51}}, "HSE06": {"clean": {"valence": -0.48, "conduction": 1.39}}}, "sites": [{"relaxed_in": "r2SCAN", "place": "the interior of GaN", "sort": "in place of N", "height_over_the_boundary_A": -12.0, "neighbours": "4 Ga at 1.95 to 1.97 Å", "replaces_atom": 33, "moment_muB": {"r2SCAN": 0.5}, "counts_as_the_interface": false, "energy_eV": {"r2SCAN": 0.03, "HSE06": 0.0}}, {"relaxed_in": "r2SCAN", "place": "the sixth atomic layer of GaN", "sort": "in place of N", "height_over_the_boundary_A": -6.8, "neighbours": "4 Ga at 1.95 to 1.96 Å", "replaces_atom": 49, "moment_muB": {"r2SCAN": 0.4}, "counts_as_the_interface": false, "energy_eV": {"r2SCAN": 0.01}}, {"relaxed_in": "r2SCAN", "place": "the fourth atomic layer of GaN", "sort": "in place of N", "height_over_the_boundary_A": -4.2, "neighbours": "4 Ga at 1.95 to 1.96 Å", "replaces_atom": 57, "moment_muB": {"r2SCAN": 0.4}, "counts_as_the_interface": true, "energy_eV": {"r2SCAN": 0.0, "HSE06": 0.0}, "band_offset_shift_eV": {"r2SCAN": null, "HSE06": null}}, {"relaxed_in": "r2SCAN", "place": "the second atomic layer of GaN", "sort": "in place of N", "height_over_the_boundary_A": -1.6, "neighbours": "4 Ga at 1.95 to 1.96 Å", "replaces_atom": 65, "moment_muB": {"r2SCAN": 0.5}, "counts_as_the_interface": true, "energy_eV": {"r2SCAN": 0.0, "HSE06": 0.0}, "band_offset_shift_eV": {"r2SCAN": null, "HSE06": null}}, {"relaxed_in": "r2SCAN", "place": "the first atomic layer of AlN", "sort": "in place of N", "height_over_the_boundary_A": 1.0, "neighbours": "1 Ga at 1.95 Å and 3 Al at 1.96 to 1.98 Å", "replaces_atom": 73, "moment_muB": {"r2SCAN": 0.8}, "counts_as_the_interface": true, "energy_eV": {"r2SCAN": 0.89}, "band_offset_shift_eV": {"r2SCAN": null}}, {"relaxed_in": "r2SCAN", "place": "the interior of AlN", "sort": "in place of N", "height_over_the_boundary_A": 10.9, "neighbours": "4 Al at 1.95 to 2.01 Å", "replaces_atom": 105, "moment_muB": {"r2SCAN": 1.0}, "counts_as_the_interface": false, "energy_eV": {"r2SCAN": 1.19, "HSE06": 0.91}}], "change_in_an_electrons_potential_energy": {"about": "In r²SCAN, with the dopant on that lowest site: the median over the other atoms in slices of 4 Å, against the deep atoms of GaN.", "height_over_the_boundary_A": [-22, -18, -14, -10, -6, -2, 2, 5, 10, 14, 18, 21], "eV": [-0.24, -0.23, -0.11, 0.06, 0.27, 0.3, 0.32, 0.22, 0.12, 0.02, -0.09, -0.16]}, "why_null": ["For r²SCAN's shift, HSE06's shift and a shift in sites: the doped cell has a partly filled band or bent bands, so that the shift depends on where it's read."], "structures": {"about": "Cartesian positions in Å, both relaxed in r²SCAN. The doped one has the lowest site at the interface, and began from PET-MAD's relaxed structure. Atoms count from 1.", "cell": [[6.3656, 0.0, 0.0], [-3.1828, 5.5127, 0.0], [0.0, 0.0, 45.472]], "boundary_z": 23.05, "clean": ["N 0.000 1.838 0.713", "N -1.592 4.595 0.713", "N 3.182 1.838 0.712", "N 1.591 4.595 0.713", "Ga 1.591 0.920 1.349", "Ga -0.001 3.676 1.349", "Ga 4.774 0.920 1.349", "Ga 3.182 3.676 1.349", "N 1.591 0.919 3.311", "N -0.001 3.676 3.312", "N 4.774 0.919 3.312", "N 3.182 3.676 3.312", "Ga -0.001 1.838 3.937", "Ga -1.592 4.595 3.937", "Ga 3.182 1.838 3.937", "Ga 1.591 4.594 3.937", "N -0.001 1.838 5.900", "N -1.592 4.594 5.900", "N 3.182 1.838 5.900", "N 1.591 4.594 5.900", "Ga 1.591 0.919 6.526", "Ga -0.001 3.676 6.526", "Ga 4.774 0.919 6.526", "Ga 3.182 3.676 6.526", "N 1.591 0.919 8.490", "N -0.001 3.676 8.490", "N 4.774 0.919 8.490", "N 3.182 3.676 8.490", "Ga -0.001 1.838 9.115", "Ga -1.592 4.594 9.115", "Ga 3.182 1.838 9.115", "Ga 1.591 4.594 9.115", "N -0.001 1.838 11.079", "N -1.592 4.594 11.079", "N 3.182 1.838 11.079", "N 1.591 4.594 11.079", "Ga 1.591 0.919 11.705", "Ga -0.001 3.676 11.705", "Ga 4.773 0.919 11.705", "Ga 3.182 3.676 11.705", "N 1.590 0.919 13.668", "N -0.001 3.676 13.668", "N 4.773 0.919 13.668", "N 3.182 3.676 13.668", "Ga -0.001 1.838 14.294", "Ga -1.593 4.594 14.294", "Ga 3.182 1.838 14.294", "Ga 1.590 4.594 14.294", "N -0.001 1.838 16.258", "N -1.593 4.594 16.258", "N 3.182 1.838 16.258", "N 1.590 4.594 16.258", "Ga 1.590 0.919 16.884", "Ga -0.001 3.675 16.884", "Ga 4.773 0.919 16.884", "Ga 3.181 3.675 16.884", "N 1.590 0.919 18.848", "N -0.001 3.675 18.848", "N 4.773 0.919 18.848", "N 3.181 3.675 18.848", "Ga -0.001 1.838 19.473", "Ga -1.593 4.594 19.473", "Ga 3.181 1.837 19.473", "Ga 1.590 4.594 19.473", "N -0.001 1.837 21.437", "N -1.593 4.594 21.437", "N 3.181 1.837 21.437", "N 1.590 4.594 21.437", "Ga 1.590 0.919 22.066", "Ga -0.001 3.675 22.065", "Ga 4.773 0.918 22.066", "Ga 3.181 3.675 22.066", "N 1.590 0.918 24.035", "N -0.002 3.675 24.034", "N 4.773 0.918 24.034", "N 3.181 3.675 24.034", "Al -0.002 1.837 24.591", "Al -1.593 4.594 24.591", "Al 3.181 1.837 24.591", "Al 1.590 4.594 24.591", "N -0.001 1.837 26.488", "N -1.593 4.593 26.489", "N 3.181 1.837 26.489", "N 1.590 4.593 26.488", "Al 1.590 0.918 27.055", "Al -0.001 3.675 27.055", "Al 4.773 0.918 27.055", "Al 3.182 3.675 27.055", "N 1.590 0.918 28.951", "N -0.001 3.675 28.951", "N 4.773 0.918 28.951", "N 3.182 3.675 28.951", "Al -0.001 1.837 29.517", "Al -1.592 4.594 29.517", "Al 3.182 1.837 29.517", "Al 1.590 4.594 29.517", "N -0.001 1.837 31.413", "N -1.592 4.594 31.413", "N 3.182 1.837 31.413", "N 1.590 4.594 31.413", "Al 1.591 0.919 31.979", "Al -0.001 3.675 31.979", "Al 4.773 0.919 31.979", "Al 3.182 3.675 31.978", "N 1.591 0.919 33.874", "N -0.001 3.675 33.874", "N 4.774 0.919 33.874", "N 3.182 3.675 33.874", "Al -0.001 1.838 34.440", "Al -1.592 4.594 34.440", "Al 3.182 1.838 34.440", "Al 1.591 4.594 34.440", "N -0.001 1.838 36.336", "N -1.592 4.594 36.336", "N 3.182 1.838 36.336", "N 1.591 4.594 36.336", "Al 1.591 0.919 36.902", "Al -0.001 3.676 36.902", "Al 4.774 0.919 36.902", "Al 3.182 3.676 36.902", "N 1.591 0.920 38.798", "N -0.001 3.676 38.798", "N 4.774 0.919 38.798", "N 3.182 3.676 38.798", "Al -0.001 1.838 39.364", "Al -1.592 4.595 39.364", "Al 3.182 1.838 39.364", "Al 1.591 4.595 39.364", "N -0.001 1.838 41.260", "N -1.592 4.595 41.260", "N 3.182 1.838 41.260", "N 1.591 4.595 41.260", "Al 1.591 0.919 41.826", "Al -0.001 3.676 41.826", "Al 4.774 0.919 41.826", "Al 3.182 3.676 41.826", "N 1.591 0.920 43.722", "N -0.001 3.676 43.722", "N 4.774 0.920 43.722", "N 3.182 3.676 43.722", "Al 0.000 1.838 44.286", "Al -1.592 4.595 44.286", "Al 3.182 1.838 44.286", "Al 1.591 4.595 44.287"], "doped": ["N -0.018 1.834 0.669", "N -1.609 4.590 0.669", "N 3.165 1.834 0.669", "N 1.574 4.590 0.669", "Ga 1.573 0.915 1.302", "Ga -0.018 3.672 1.302", "Ga 4.756 0.915 1.302", "Ga 3.164 3.672 1.302", "N 1.574 0.915 3.264", "N -0.018 3.671 3.264", "N 4.756 0.915 3.264", "N 3.165 3.671 3.264", "Ga -0.017 1.833 3.893", "Ga -1.608 4.589 3.893", "Ga 3.166 1.833 3.893", "Ga 1.574 4.589 3.893", "N -0.018 1.834 5.851", "N -1.610 4.590 5.851", "N 3.164 1.834 5.851", "N 1.573 4.590 5.851", "Ga 1.572 0.915 6.484", "Ga -0.019 3.671 6.484", "Ga 4.755 0.915 6.484", "Ga 3.164 3.672 6.484", "N 1.573 0.915 8.440", "N -0.018 3.671 8.440", "N 4.756 0.915 8.440", "N 3.164 3.671 8.440", "Ga -0.018 1.833 9.074", "Ga -1.609 4.590 9.074", "Ga 3.165 1.833 9.074", "Ga 1.573 4.590 9.074", "N -0.019 1.834 11.029", "N -1.610 4.590 11.028", "N 3.164 1.833 11.028", "N 1.572 4.590 11.028", "Ga 1.573 0.915 11.665", "Ga -0.019 3.671 11.665", "Ga 4.755 0.915 11.665", "Ga 3.164 3.671 11.662", "N 1.573 0.915 13.619", "N -0.019 3.671 13.619", "N 4.755 0.915 13.619", "N 3.164 3.671 13.615", "Ga -0.019 1.834 14.256", "Ga -1.612 4.589 14.254", "Ga 3.164 1.835 14.254", "Ga 1.574 4.589 14.254", "N -0.019 1.834 16.209", "N -1.614 4.588 16.206", "N 3.164 1.837 16.206", "N 1.576 4.588 16.206", "Ga 1.575 0.913 16.842", "Ga -0.019 3.674 16.842", "Ga 4.752 0.913 16.842", "Ga 3.164 3.671 16.854", "N 1.582 0.909 18.788", "N -0.018 3.681 18.788", "N 4.747 0.909 18.788", "N 3.165 3.671 18.820", "Ga -0.018 1.833 19.445", "Ga -1.604 4.593 19.447", "Ga 3.165 1.826 19.447", "Ga 1.568 4.593 19.446", "C -0.018 1.833 21.397", "N -1.607 4.591 21.419", "N 3.165 1.830 21.419", "N 1.572 4.590 21.418", "Ga 1.575 0.913 22.080", "Ga -0.018 3.672 22.080", "Ga 4.755 0.914 22.080", "Ga 3.165 3.670 22.053", "N 1.585 0.908 24.054", "N -0.018 3.683 24.054", "N 4.745 0.908 24.054", "N 3.165 3.670 24.029", "Al -0.018 1.833 24.580", "Al -1.610 4.589 24.600", "Al 3.165 1.833 24.600", "Al 1.574 4.589 24.600", "N -0.017 1.833 26.486", "N -1.612 4.587 26.498", "N 3.165 1.837 26.498", "N 1.577 4.587 26.498", "Al 1.572 0.915 27.050", "Al -0.017 3.669 27.050", "Al 4.758 0.915 27.050", "Al 3.165 3.671 27.060", "N 1.574 0.915 28.949", "N -0.017 3.670 28.949", "N 4.757 0.915 28.949", "N 3.166 3.671 28.955", "Al -0.017 1.833 29.508", "Al -1.608 4.590 29.507", "Al 3.166 1.832 29.507", "Al 1.574 4.590 29.507", "N -0.017 1.833 31.406", "N -1.608 4.590 31.406", "N 3.166 1.833 31.406", "N 1.574 4.590 31.406", "Al 1.574 0.914 31.963", "Al -0.017 3.671 31.963", "Al 4.757 0.914 31.963", "Al 3.166 3.671 31.962", "N 1.574 0.915 33.862", "N -0.017 3.671 33.862", "N 4.757 0.915 33.862", "N 3.166 3.671 33.861", "Al -0.017 1.833 34.418", "Al -1.608 4.590 34.418", "Al 3.166 1.833 34.418", "Al 1.575 4.590 34.418", "N -0.017 1.833 36.317", "N -1.608 4.590 36.317", "N 3.166 1.833 36.317", "N 1.574 4.590 36.317", "Al 1.574 0.915 36.873", "Al -0.017 3.671 36.873", "Al 4.757 0.915 36.873", "Al 3.166 3.671 36.874", "N 1.574 0.915 38.772", "N -0.017 3.671 38.772", "N 4.757 0.915 38.772", "N 3.166 3.671 38.772", "Al -0.017 1.833 39.329", "Al -1.608 4.590 39.329", "Al 3.166 1.833 39.329", "Al 1.574 4.590 39.329", "N -0.017 1.833 41.228", "N -1.608 4.590 41.228", "N 3.166 1.833 41.228", "N 1.574 4.590 41.228", "Al 1.574 0.915 41.784", "Al -0.017 3.671 41.784", "Al 4.757 0.915 41.784", "Al 3.166 3.671 41.784", "N 1.574 0.915 43.683", "N -0.017 3.671 43.683", "N 4.757 0.915 43.683", "N 3.166 3.671 43.683", "Al -0.017 1.833 44.239", "Al -1.609 4.590 44.239", "Al 3.166 1.833 44.239", "Al 1.574 4.590 44.239"]}, "notes_on_the_results": {"warnings": ["The clean cell has a built-in field, so its band edges are followed to the boundary, and in r²SCAN its offsets change by 0.11 eV for each Å by which that is placed differently.", "The cell's built-in field acts on any carriers that the dopant frees, so its values depend on the layers' thickness."]}, "run_times": ["r²SCAN relaxation in our DFT code, 25 runs (144 atoms): 68 to 775 s each on 16 vCPUs (AMD EPYC).", "search of the dopant's sites with the learned potential PET-MAD (144 atoms): 214 s on 16 vCPUs (AMD EPYC).", "r²SCAN single point in our DFT code, 17 runs (144 atoms): 36 to 486 s each on 16 vCPUs (AMD EPYC, Intel Xeon).", "run in our DFT code that needed a larger machine, 5 runs (144 atoms): 498 to 768 s each on 32 vCPUs (AMD EPYC).", "r²SCAN single point in our DFT code, 4 runs (144 atoms): 597 to 1,190 s each on 60 vCPUs (AMD EPYC, Intel Xeon).", "r²SCAN single point in our DFT code, 2 runs (144 atoms): 479 to 481 s each on 32 vCPUs (AMD EPYC).", "HSE06 single point in our DFT code, 2 runs (144 atoms): 128 to 205 s each on 16 vCPUs (AMD EPYC).", "HSE06 single point in our DFT code (144 atoms): 1,288 s on 60 vCPUs (Intel Xeon).", "HSE06 single point in our DFT code, 7 runs (144 atoms): 292 to 533 s each on 32 vCPUs (AMD EPYC).", "r²SCAN band edges of a bulk crystal in our DFT code, 4 runs (4 atoms): 4 to 8 s each on 16 vCPUs (AMD EPYC).", "HSE06 band edges of a bulk crystal in our DFT code, 2 runs (4 atoms): 8 to 10 s each on 16 vCPUs (AMD EPYC)."]}